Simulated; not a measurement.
{"formula": "Cu2HgSiTe4", "space_group": "I-42m", "property": "vacancy", "of": {"defect": "Te vacancy", "ends_as": "Hg on Te's site beside a vacancy of Hg", "charge": 0}, "method": {"name": "r²SCAN+rVV10 supercell, relaxed in a fixed cell", "program": "dft", "known_error": "In 25 pure metals the vacancy's energy was 0.3 eV from the measured one on average and up to 1.1 eV off, and five vacancies other than O's in compounds with a gap were 0.2 to 1.1 eV too low; no alloy or metallic compound was checked, and of magnetic compounds only two oxides, whose O vacancies were 0.3 and 0.9 eV too high."}, "notes": ["It is in a supercell of 64 atoms that repeats every 12.2 Å.", "In the compound the chemical potential of Te is at most its element's, and wherever it is lower, the vacancy costs less by as much.", "Only the neutral defect was calculated, though in a crystal with a gap a charged one may cost less.", "The values leave out spin–orbit coupling.", "The remaining notes are on the crystal's structure and ground state.", "The ground state's two gaps alone don't show whether spin–orbit coupling has inverted the bands.", "r²SCAN+rVV10 puts Cu's and Ag's filled d levels too high, so such a compound's gap is typically 0.6 to 1.1 eV too narrow, and can close.", "With spin–orbit coupling a gap in r²SCAN+rVV10 is usually too narrow, unless the bands are inverted, so it needn't be nearer the real one than the gap without."], "values": {"formation_energy_with_its_atom_put_in_its_element_eV": 1.86, "the_same_with_no_atom_moved_eV": 3.27, "element_as": "trigonal Te (space group P3_121)", "change_of_net_moment_muB": 0.0}, "structure": {"cell": {"a": 6.116, "c": 11.78}, "sites": [["Cu", "4d", 0, 0.5, 0.25], ["Hg", "2a", 0, 0, 0], ["Si", "2b", 0, 0, 0.5], ["Te", "8i", 0.2295, 0.2295, 0.3646]], "relaxed_in": "r²SCAN+rVV10", "starting_structure": "a calculated one from the Materials Project"}, "ground_state": {"method": "r²SCAN+rVV10", "program": "dft", "energy_above_hull_meV_per_atom": 0, "magnetic_order": "none"}, "notes_on_the_results": {"notes": ["Relaxing moves the nearest atoms: 1 Si by 0.01 Å outwards; 2 Cu by 0.25 Å outwards; 1 Hg by 2.68 Å inwards. One Hg atom moves into the empty site and leaves its own, so the defect is an antisite beside a vacancy of Hg. The distances that shorten by 0.4 Å or more, to under 3.6 Å, are 2 Cu–Hg from 4.25 to 2.73 Å and 1 Hg–Si from 4.32 to 2.70 Å.", "The crystal's gap in r²SCAN+rVV10 is 0.30 eV, and the vacancy leaves 2.0 empty states in it, about 0.2 eV above the valence band (from −0.3 to 0.3 eV in this cell). Its filled levels lie in the valence band or near it, so any electrons that it frees lie that low, which doesn't rule out a deep donor.", "A learned potential (PET-OMat) gave DFT its first guess. It also pushed the atoms around this vacancy to look for other minima, and found two low ones. None of those led DFT to a clearly lower form. Also relaxed: the same site from a pushed guess, 0.25 eV higher (its largest move is Cu's 3.49 Å and its shortest new contact is Cu–Si at 2.32 Å); the same site from the undistorted crystal, 0.61 eV higher (its largest move is Cu's 0.55 Å); the same site from another pushed guess, 0.71 eV higher (its largest move is Cu's 1.28 Å and its shortest new contact is Cu–Cu at 2.52 Å)."]}, "run_times": {"this_property": ["The learned potential PET-OMat, relaxations of a supercell with a vacancy (63 atoms, 1 defect position): 66 s on 16 vCPUs (AMD EPYC).", "r²SCAN+rVV10 relaxation in a fixed cell, 5 runs (9 k-points): from 43 s (64 atoms, 5 steps) to 3.6 min (63 atoms, 15 steps) on 16 vCPUs, summing to 9.9 min.", "r²SCAN+rVV10 single point, 10 runs (63 atoms): from 24 s (9 k-points) to 2.9 min (9 k-points, spin-polarised) on 16 vCPUs, summing to 18 min.", "r²SCAN+rVV10 single point (8 atoms, 72 k-points): 6 s on 4 vCPUs (AMD EPYC).", "Together these used 7.7 vCPU-hours.", "Its runs, timed or not, include those on the perfect crystal, but not any shared ones behind its element's energy."]}}